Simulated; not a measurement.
{"formula": "Ca3SiO5", "space_group": "R3m", "property": "surface energy and band edges", "of": {"face": "(0 0 0 1)", "terminations": ["half a plane of O, with O at 0.08 Å and Ca3Si at 1.57 Å beneath it as cut", "half a plane of O, with 3 O at 0.83 Å beneath it as cut"]}, "method": {"name": "r²SCAN on a slab", "program": "dft"}, "notes": ["The cut leaves half of one plane on each side, and a face that ends in a whole plane can have very different values.", "The cut breaks 17.1 Ca–O (2.40 to 2.49 Å) and 1.1 Si–O (1.62 Å) bonds per nm², for the two new faces together.", "The slab's two sides differ, so its energy and stress are their means, and any pair of numbers is in the order of the terminations.", "The slab is bare and stoichiometric. A learned potential (PET-OMat) chose its cut.", "The remaining notes are on the crystal's structure and ground state.", "The gap in r²SCAN is typically 20 to 30% too narrow, by our tests."], "caution": "Some of these results are doubtful; see the notes after them.", "values": {"mean_surface_energy_J_per_m2": null, "ionisation_energy_eV": null, "electron_affinity_eV": null}, "structure": {"cell": {"a": 7.119, "c": 25.142}, "sites": [["Ca", "9b", 0.1504, 0.8496, 0], ["Ca", "9b", 0.1663, 0.8337, 0.7769], ["Ca", "9b", 0.1829, 0.8171, 0.5547], ["Si", "3a", 0, 0, 0.2239], ["Si", "3a", 0, 0, 0.4379], ["Si", "3a", 0, 0, 0.6587], ["O", "3a", 0, 0, 0.059], ["O", "3a", 0, 0, 0.1595], ["O", "3a", 0, 0, 0.3721], ["O", "3a", 0, 0, 0.5928], ["O", "3a", 0, 0, 0.8294], ["O", "3a", 0, 0, 0.945], ["O", "9b", 0.1239, 0.8761, 0.6816], ["O", "9b", 0.125, 0.875, 0.4599], ["O", "9b", 0.208, 0.792, 0.9109]], "relaxed_in": "r²SCAN", "starting_structure": "a calculated one from the Materials Project", "slab": {"atoms": 162, "thickness_A": 25.1, "surface_cell": {"a": 7.12, "b": 12.33, "gamma": 90.0}}}, "ground_state": {"method": "r²SCAN", "program": "dft", "energy_above_hull_meV_per_atom": 52, "magnetic_order": "none"}, "notes_on_the_results": {"notes": ["As cut, the slab has an electric field inside, from a polar cut or from charge that passes between its sides, and it wasn't relaxed. Another termination of this face needn't have one. Such a field tilts a slab's levels, and makes its energy depend on its thickness. So its figures are unreliable, and none is given as a value.", "The remaining notes are on the crystal's structure and ground state.", "Another structure of this formula, one from the Materials Project in space group P-1, lies 36 meV per atom below the crystal."], "on_the_method": {"known_error": "None applies, since it gives no value."}}, "run_times": {"this_property": ["The learned potential PET-OMat, first guess at the structure, which DFT may not use (27 atoms): 10 s on 4 vCPUs (AMD EPYC).", "The learned potential PET-OMat, screening and relaxations of candidate slabs, 4 runs (at most 128 atoms): from 4.5 min (1 face) to 13 min (12 faces) on 16 vCPUs, summing to 28 min.", "r²SCAN single point, 18 runs: from 11 s (54 atoms, 18 k-points) to 11 min (162 atoms, 6 k-points, cell with vacuum) on 16 vCPUs, summing to 75 min.", "r²SCAN single point, 3 runs: from 17 s (27 atoms, 36 k-points) to 56 s (27 atoms, 45 k-points) on 4 vCPUs, summing to 1.8 min.", "r²SCAN single point, 4 runs (cell with vacuum): from 10 min (135 atoms, 40 k-points) to 28 min (162 atoms, 40 k-points) on 32 vCPUs (AMD EPYC), summing to 76 min.", "r²SCAN relaxation in a fixed cell, 4 runs (cell with vacuum): from 94 s (54 atoms, 6 k-points, 5 steps) to 1.8 h (162 atoms, 4 k-points, 38 steps) on 16 vCPUs, summing to 2.2 h.", "r²SCAN single point with band energies, 2 runs (bands at 14 k-points, cell with vacuum): 2.4 min (81 atoms, 9 k-points) and 44 min (162 atoms, 6 k-points) on 16 vCPUs (AMD EPYC).", "r²SCAN single point with band energies, 2 runs (27 atoms, bands at 1 k-point): 14 s (16 k-points) and 17 s (25 k-points) on 4 vCPUs (Intel Xeon).", "HSE06 single point, 2 runs: 40 s (27 atoms, 16 k-points) and 32 min (54 atoms, 4 k-points, cell with vacuum) on 16 vCPUs.", "Together these used 124 vCPU-hours.", "These runs were for 6 cuts of its faces together."]}}